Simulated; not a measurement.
{"formula": "Zn2(O2)F4", "space_group": "C2/m", "property": "a calculation that gave no result", "of": {"calculation": "the phonons' Boltzmann equation", "settings": {"functional": "r2SCAN", "temperature": 300, "grain": 100}}, "method": {"name": "the phonons' Boltzmann equation, for the crystal as relaxed in r²SCAN+rVV10", "program": "dft"}, "notes": ["The remaining notes are on the crystal's structure and ground state.", "Where the moments lie on non-metals, the gap in r²SCAN+rVV10 can be far narrower than a hybrid functional's.", "r²SCAN+rVV10 can choose the wrong magnetic order, or give one to a crystal that really has none."], "caution": "Some of these results are doubtful; see the notes after them.", "structure": {"cell": {"a": 14.759, "b": 3.101, "c": 5.385, "beta": 79.15}, "sites": [["Zn", "4i", 0.2478, 0, 0.2507], ["O", "4i", 0.0178, 0, 0.3896], ["F", "4i", 0.1838, 0, 0.6203], ["F", "4i", 0.3175, 0, 0.8847]], "relaxed_in": "r²SCAN+rVV10", "starting_structure": "a calculated one from the Alexandria database"}, "ground_state": {"method": "r²SCAN+rVV10", "program": "dft", "energy_above_hull_meV_per_atom": 92, "magnetic_order": "antiferromagnetic"}, "notes_on_the_results": {"notes": ["Those differ slightly, which adds to the error of any difference between the runs, and can by itself fail a check.", "The conductivity isn't settled, since in 5 of the 43 pairs of displaced supercells the electrons settled with other magnetic moments than the crystal's at rest."]}, "run_times": {"this_calculation": ["Drawing of randomly displaced supercells: 2 s on 4 vCPUs (AMD EPYC).", "r²SCAN+rVV10 single point, 89 runs (spin-polarised): from 7 s (48 atoms, 4 k-points) to 67 s (80 atoms, 6 k-points) on 16 vCPUs, summing to 26 min.", "r²SCAN+rVV10 single point (48 atoms, 6 k-points, spin-polarised): 93 s on 16 vCPUs (AMD EPYC).", "Together these used 7.3 vCPU-hours."]}}